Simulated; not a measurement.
{"property": "capture of carriers at a defect's level", "host": "4H-SiC", "formula": "SiC", "space_group": "P6_3mc", "defect": "Ga on a site of Si next to an interstitial C", "symbol": "Ga_Si–C_i", "level": "(0/-1)", "lies_on": "the quasi-cubic site of Si", "series": ["Capture at the levels of Ga_Si–C_i in 4H-SiC", "Capture at the (0/-1) level of Ga_Si in 4H-SiC, alone and with a neighbouring defect", "Capture at the (0/-1) level of C_i in 4H-SiC, alone and with a neighbouring defect"], "method": "Every value is calculated by DFT, and not measured, in our plane-wave PAW DFT code. Each is under its method's name: the screened hybrid HSE06; DD-r²SCAN, which is r²SCAN with a share of 1/ε∞ = 0.151 of unscreened exact exchange; the middle-range hybrid HISS; or plain r²SCAN, whose gap is too narrow. The cell has 160 sites, on r²SCAN's lattice, with a shifted 2×2×2 k-mesh and smooth cutoffs centred on 390 eV (HSE06, DD-r²SCAN, HISS and r²SCAN). Each charge's start came from a search of many sites, shapes and spins in r²SCAN and HSE06, on an earlier build. HSE06 relaxed those starts. To find two states that a downhill path joins, one charge's structure is then given the other charge and relaxed. Each method relaxed both states at those spins, and followed each along the line through the minima, with closed shells kept unpolarised. Lower electronic states were searched for at both minima's structures, and not at the other points. The points take a looser SCF tolerance than the default, which moved a test's energy by under 0.2 meV. Where the carrier leaves its orbital on the defect, the difference of the two curves is extended as a straight line. Levels have Kumagai and Oba's correction (Phys. Rev. B 89, 195205), and count from that method's own band edges. The ions beyond the cell are added, as a second vibration that a point charge displaces, to the relaxation energies, Huang–Rhys factors, light, barriers and cross-sections. Cross-sections follow Alkauskas, Yan and Van de Walle (Phys. Rev. B 90, 075202), on each method's anharmonic curves. All take HSE06's electron–phonon coupling with the bands within 26 meV of the edge, uncorrected for the cell's charge, and a point charge's Sommerfeld factor at HSE06's harmonic mean mass. That analysis is by our own code. There is no spin–orbit coupling, dispersion term, vibrational entropy or narrowing of the gap by vibrations.", "lab_check": {"result": "This kind missed most of the marks that were set before it was compared with measurements. Only its levels passed. The figures are HSE06's, mostly for Si, Ge and GaN, and no gate oxide or silicon nitride was checked.", "levels": "Passed in HSE06 and DD-r²SCAN, and missed in the other two. 55 of 57 were found, and missed by 0.13 eV on average (10% of the gap), and by up to 0.67. DD-r²SCAN's missed by 0.13, HISS's by 0.18 and r²SCAN's by 0.28. Differences within a host missed by 0.14 eV, which is 90% of their mean size, though those over 0.2 eV had the right sign in 93% of pairs. The only three in oxides (Ga₂O₃ and ZnO) were all about 0.4 eV too shallow (34 to 71% of their depth). HSE06's gaps of GaN and AlN are 8% too narrow, and the other hybrids' 5 to 16% too wide. Oxides' gaps may be further off.", "relaxation_energies": "Missed. 20 were too large by 0.17 eV on average (53% of the measured mean), as an offset and not a factor, and the other hybrids' were larger still. In GaN about 0.07 eV of that comes from how the measured ones are defined. Changes within a host were good to 28%, and those over 0.1 eV had the right sign in 96% of pairs. Ten phonon energies were 37% too low, largely as they leave out the ions beyond the cell.", "light": "Missed. All 16 energies were too low, by 0.45 eV on average (17%; DD-r²SCAN's missed by 12% and HISS's by 11%) and by up to 1.3 in ZnO, though changes over 0.2 eV within a host all had the right sign. Ten widths in GaN were within 11% on average, but their order was unreliable.", "cross_sections": "Missed badly. 30 of 44 got a value. The 16 that release under three times their relaxation energy were off by a median factor of 10, and by up to 10⁵. The other 14 were off by a median factor of about 6,000, and by up to 10¹⁰ or more, nearly all too low, as were all 7 at attractive centres.", "barriers": "Missed. The cross-sections' own had a value for only 11, which missed by 0.02 eV on average, or as much as their size. Of the 16 classical barriers on the curves, 8 were under 0.1 eV, and the rest were 0.12 to 2.3 eV. So a high barrier or a small cross-section here doesn't show that the real capture is slow."}, "known_error": "A random sample, of 69 levels of 25 defects, was repeated in HSE06 in a cell about twice as large, at one k-point. In gaps over 2 eV the levels moved by 0.3% of the gap on average, the relaxation energies by 1.5% of their mean and the barriers by 5% of theirs. In narrower gaps those were 1.3%, 7% and 27%, the last mostly in a few cases. Cross-sections typically moved under twofold, but at worst by over 10⁵ (in Ge). By the later, fuller set of those repeats, about one in nine distances between the minima, and one in seven Huang–Rhys factors, moved by 10% or more. Searching 26 crossings in all coordinates changed their barriers by about 20% of their mean, and lowered 5 by over 0.1 eV. In a small cell, VASP's HSE06 repeated 172 sums of the two relaxation energies to 0.3% of their mean in the wider gaps, and to 0.5% in the narrower. In one more it ended in another electronic state, and was 55% higher. A barrier that rests on an extended curve is rough. Searching 61 defects again, with three times the random moves, found a lower state at 7 of their 183 stable charges (4%).", "definitions": "Q is the mass-weighted distance along the straight line from the higher charge's minimum (x = 0) to the lower's (x = 1). A charge's relaxation energy is its energy at the other's structure above its own minimum. Its phonon energy is from the cell's curvature along Q about that minimum, and its Huang–Rhys factor counts the phonons in its relaxation. A barrier on the curves is the least classical energy at which the two states meet, with the carrier at its band's edge. Tunnelling or a crossing off the line can make a real activation energy far lower, and a repulsive centre's field adds to it. Marcus's is (released − λ)²/4λ, for the mean relaxation energy λ, where the two are within twofold. A capture is inverted if it releases more than the final charge's relaxation energy. Light's energies are vertical ones, between the level and that band's edge. They're given where they lie in the gap and both charges keep the carrier on the defect, and don't show that it glows. A width is at half height, for a Gaussian. It takes one vibration along the line for all those in the cell, and so is narrower than they would give wherever soft and stiff ones both take part. A cross-section is for direct capture by many phonons alone, into one final structure, and is the coefficient over √(3kT/m), with the density-of-states mass. It leaves out capture through excited or hydrogen-like states, other vibrations, Auger capture and light, so a real one can be far larger. The carrier is taken to be in its band, though many oxides trap holes by themselves. A host's atom between the sites, with an empty site beside it, has sometimes just swung aside by about 1 Å, with its bonds whole. A small v is a vacancy.", "band_gap_eV": {"HSE06": 3.14, "DD-r²SCAN": 3.5, "HISS": 3.68, "r²SCAN": 2.61}, "level_above_valence_band_eV": {"HSE06": 2.04, "DD-r²SCAN": 2.22, "HISS": 2.38, "r²SCAN": 1.68}, "distance_between_the_minima_u½Å": {"HSE06": 0.93, "DD-r²SCAN": 0.93, "HISS": 0.95, "r²SCAN": 0.9}, "longest_move_of_an_atom_Å": {"HSE06": 0.09, "DD-r²SCAN": 0.09, "HISS": 0.09, "r²SCAN": 0.08}, "part_of_each_relaxation_energy_from_ions_beyond_the_cell_eV": 0.09, "states": [{"charge": 0, "net_spin_μB": 1, "structure_in_HSE06": "One Ga lies on a 4-fold site of Si, with 5 C at 1.96 to 2.20 Å. One C lies 0.67 Å from a 4-fold site of C, with 1 C at 1.28 Å, 2 Si at 1.79 to 1.98 Å and 1 Ga at 2.20 Å. Those two atoms are 2.20 Å apart. Of the host's other atoms, these have drawn apart: Si–C from 1.88 to 2.81 Å.", "relaxation_energy_eV": {"HSE06": 0.54, "DD-r²SCAN": 0.55, "HISS": 0.61, "r²SCAN": 0.49}, "phonon_energy_meV": {"HSE06": 67, "DD-r²SCAN": 68, "HISS": 70, "r²SCAN": 65}, "Huang_Rhys_factor": {"HSE06": 7.5, "DD-r²SCAN": 7.6, "HISS": 8.2, "r²SCAN": 6.9}}, {"charge": -1, "net_spin_μB": 0, "structure_in_HSE06": "One Ga lies on a 4-fold site of Si, with 5 C at 1.97 to 2.15 Å. One C lies 0.72 Å from a 4-fold site of C, with 1 C at 1.34 Å, 2 Si at 1.78 to 1.87 Å and 1 Ga at 2.15 Å. Those two atoms are 2.15 Å apart. Of the host's other atoms, these have drawn apart: Si–C from 1.88 to 2.83 Å.", "relaxation_energy_eV": {"HSE06": 0.53, "DD-r²SCAN": 0.55, "HISS": 0.62, "r²SCAN": 0.49}, "phonon_energy_meV": {"HSE06": 67, "DD-r²SCAN": 69, "HISS": 71, "r²SCAN": 66}, "Huang_Rhys_factor": {"HSE06": 7.4, "DD-r²SCAN": 7.5, "HISS": 8.1, "r²SCAN": 6.8}}], "electron_capture": {"reaction": "Ga_Si–C_i(0) + e⁻ → Ga_Si–C_i(-1)", "centre": "neutral", "energy_released_eV": {"HSE06": 1.1, "DD-r²SCAN": 1.28, "HISS": 1.3, "r²SCAN": 0.92}, "Marcus's_barrier_eV": {"HSE06": 0.15, "DD-r²SCAN": 0.24, "HISS": 0.19, "r²SCAN": 0.1}, "emitted_light_eV": {"HSE06": 0.56, "DD-r²SCAN": 0.73, "HISS": 0.69, "r²SCAN": 0.44}, "its_width_at_0_K_eV": {"DD-r²SCAN": 0.47, "HISS": 0.5}, "absorbed_light_that_frees_the_carrier_eV": {"HSE06": 1.63, "DD-r²SCAN": 1.83, "HISS": 1.91, "r²SCAN": 1.42}, "direct_multiphonon_cross_section_at_300_K_cm²": {"HSE06": 5.9e-16, "DD-r²SCAN": 1.3e-16, "HISS": 2.9e-16, "r²SCAN": 1.4e-15}, "its_range_among_the_hybrids_in_decades": 0.7, "in_HSE06": {"coupling_eV_per_u½Å": 0.073, "coupling_taken_at": "Ga_Si–C_i(-1)", "Sommerfeld_factor_at_300_K": 1.0, "coefficient_at_300_K_cm³_per_s": 1.2e-08, "cross_section_cm²": {"150 K": 6.8e-16, "450 K": 6.6e-16}, "its_activation_energy_near_300_K_eV": 0.0}}, "hole_capture": {"reaction": "Ga_Si–C_i(-1) + h⁺ → Ga_Si–C_i(0)", "centre": "attractive", "energy_released_eV": {"HSE06": 2.04, "DD-r²SCAN": 2.22, "HISS": 2.38, "r²SCAN": 1.68}, "barrier_rests_on_an_extended_curve_in": "r²SCAN", "Marcus's_barrier_eV": {"HSE06": 1.06, "DD-r²SCAN": 1.26, "HISS": 1.27, "r²SCAN": 0.72}, "emitted_light_eV": {"HSE06": 1.51, "DD-r²SCAN": 1.67, "HISS": 1.77, "r²SCAN": 1.19}, "its_width_at_0_K_eV": {"HSE06": 0.47, "DD-r²SCAN": 0.47, "HISS": 0.5, "r²SCAN": 0.45}, "absorbed_light_that_frees_the_carrier_eV": {"HSE06": 2.58, "DD-r²SCAN": 2.78, "HISS": 2.99, "r²SCAN": 2.17}, "doubts_on_the_cross_section": "In HSE06 the capture releases over three times its relaxation energy, where one vibration gives far too little, and other routes usually take over. With the coupling at Ga_Si–C_i(-1) instead, HSE06 gives 6.4e-22 cm². An attractive centre often captures much faster through its hydrogen-like states.", "direct_multiphonon_cross_section_at_300_K_cm²": {"HSE06": 3.6e-23, "DD-r²SCAN": 2.7e-24, "HISS": 2e-24, "r²SCAN": 3.2e-21}, "its_range_among_the_hybrids_in_decades": 1.3, "in_HSE06": {"coupling_eV_per_u½Å": 0.0018, "coupling_taken_at": "Ga_Si–C_i(0)", "Sommerfeld_factor_at_300_K": 13.0, "coefficient_at_300_K_cm³_per_s": 3.3e-16, "cross_section_cm²": {"150 K": 3.9e-23, "450 K": 7.4e-23}, "its_activation_energy_near_300_K_eV": 0.02}}, "agreement_between_methods": {"the_level_lies": {"in the gap's upper half": "HSE06, DD-r²SCAN, HISS and r²SCAN"}, "the_lower_barrier_on_the_curves_is": {"the electron's": "HSE06, DD-r²SCAN, HISS and r²SCAN"}, "the_electron's_capture_is": {"inverted": "HSE06, DD-r²SCAN, HISS and r²SCAN"}, "the_hole's_capture_is": {"inverted": "HSE06, DD-r²SCAN, HISS and r²SCAN"}, "range_of_λ_among_the_hybrids_as_percent_of_its_mean": 14}, "atoms_in_HSE06": {"orbital_that_takes_the_carrier": "By Löwdin's projections at x = 0.5 and one k-point, which can make like atoms differ, it has 28% on C1 (mostly p), 27% on C2 (mostly p), 6% on C7 (mostly p) and 6% on C6 (mostly p), and 5% on the half of the atoms that is furthest from the defect.", "bonds_and_near_distances_that_change_most_Å_from_0_to_-1": ["Si2–C1 1.977 → 1.870", "Si2–C2 1.971 → 1.868", "C1–C2 1.281 → 1.345", "Ga1–C2 2.202 → 2.151", "C1–Ga1 2.196 → 2.146", "Si2–C7 1.891 → 1.934"], "columns": "atom | place at x = 0, in Å from the defect's middle | move to x = 1, in Å | moments at x = 0 and 1, in μB | Bader charges likewise", "nearest_atoms": ["Ga1 | -0.32 0.96 0.43 | 0.00 -0.03 -0.02 | 0.01 0.00 | 1.36 1.36", "C1 | 0.32 -0.96 -0.43 | 0.03 0.06 -0.06 | 0.24 0.00 | -1.18 -1.45", "C2 | -0.96 -0.96 -0.44 | -0.03 0.05 -0.05 | 0.24 0.00 | -1.19 -1.45", "Si1 | 1.52 -1.97 0.44 | -0.05 0.03 0.00 | 0.06 0.00 | 2.89 2.87", "C3 | -0.32 0.74 2.38 | 0.00 0.00 0.00 | 0.00 0.00 | -2.63 -2.64", "C4 | -1.98 1.71 -0.30 | 0.00 0.02 0.01 | 0.01 0.00 | -2.59 -2.60", "C5 | 1.34 1.71 -0.30 | 0.00 0.01 0.01 | 0.01 0.00 | -2.58 -2.60", "Si2 | -0.32 -0.97 -2.30 | 0.00 0.03 0.07 | 0.09 0.00 | 2.87 2.92", "C6 | 1.23 -1.91 -2.81 | -0.01 -0.01 -0.03 | 0.04 0.00 | -2.82 -2.84", "C7 | -1.88 -1.91 -2.81 | 0.01 -0.01 -0.03 | 0.04 0.00 | -2.82 -2.84"]}, "curves_in_HSE06": {"columns": "x | Q in u½Å | the cell's energy in eV above its own minimum, of Ga_Si–C_i(0) | of Ga_Si–C_i(-1). Brackets mark a point that the curve leaves out, as one charge's electrons are changing their state there or before it, and a dash one that wasn't obtained.", "points": ["-2.37 | -2.20 | 2.573 | (3.977)", "-1.74 | -1.61 | 1.398 | (2.939)", "-1.14 | -1.06 | 0.603 | 1.909", "-0.56 | -0.52 | 0.142 | 1.051", "0.00 | 0.00 | 0.000 | 0.446", "0.25 | 0.23 | 0.028 | 0.253", "0.50 | 0.46 | 0.113 | 0.114", "0.75 | 0.70 | 0.253 | 0.029", "1.00 | 0.93 | 0.447 | 0.000", "2.12 | 1.97 | 1.967 | 0.607", "2.69 | 2.50 | 3.105 | 1.408", "3.28 | 3.04 | (4.456) | 2.611"]}, "host_crystal": {"primitive_cell_Å": ["3.0779 0.0000 0.0000", "-1.5390 2.6655 0.0000", "0.0000 0.0000 10.0772"], "supercell_matrix": [[0, 4, 0], [2, -1, -1], [-5, -2, 0]], "nearest_image_Å": 12.3, "means_over_directions_in_r²SCAN": {"optical_permittivity": 6.64, "static_permittivity": 10.0, "mean_longitudinal_optical_phonon_meV": 121}, "masses_of_one_band_and_valley_in_HSE06": {"electron": {"density_of_states": 0.35, "harmonic_mean": 0.34}, "hole": {"density_of_states": 1.6, "harmonic_mean": 0.68}}}, "run_times": ["HSE06 relaxation and search for lower electronic states in our DFT code, 3 runs (161 atoms): 20 to 25 s each on one H100.", "HSE06 in our DFT code: both charges' relaxations, the points of both curves, and the searches for lower electronic states (161 atoms): 160 s on one H100.", "HSE06 relaxation of the perfect supercell, and band edges in the primitive cell, in our DFT code (160 atoms): 12 s on one H200.", "HSE06 electron–phonon couplings with the band edges in our DFT code (161 atoms): 97 s on one H100.", "DD-r²SCAN in our DFT code: both charges' relaxations, the points of both curves, and the searches for lower electronic states (161 atoms): 264 s on one H100.", "DD-r²SCAN relaxation of the perfect supercell, and band edges in the primitive cell, in our DFT code (160 atoms): 15 s on one H100.", "HISS in our DFT code: both charges' relaxations, the points of both curves, and the searches for lower electronic states (161 atoms): 210 s on one H100.", "HISS relaxation of the perfect supercell, and band edges in the primitive cell, in our DFT code (160 atoms): 33 s on one H200.", "r²SCAN in our DFT code: both charges' relaxations, the points of both curves, and the searches for lower electronic states (161 atoms): 816 s on 32 vCPUs (Intel Xeon 6975P-C).", "r²SCAN relaxation of the perfect supercell, and band edges in the primitive cell, in our DFT code (160 atoms): 17 s on 32 vCPUs (AMD EPYC)."]}